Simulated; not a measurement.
{"formula": "BaZrO3", "space_group": "I4/mcm", "property": "point defect", "of": {"defect": "Nb on Zr's site"}, "method": {"name": "r²SCAN supercell at one k-point, searched from several starting structures in PBEsol, relaxed in VASP, given its energies by single points in our DFT code, corrected for its size, and set against HSE06's band edges", "program": "VASP 6.6.1 for the supercells' structures, with our DFT code for their energies, our DFT code for the band edges and the permittivity, and pydefect 0.10.1 for the correction", "known_error": "Twenty donors' levels were 0.15 eV from measured ones on average, but the seven deeper than 0.1 eV were 0.4 off and the worst 1.4; formation energies were 0.5 eV off for Schottky and Frenkel pairs, nearly all in halides, and a like calculation of neutral oxygen vacancies was 0.8 eV off. All those tests but the oxygen vacancies' had VASP's energies for the supercells, and not our DFT code's. The cells weren't relaxed again in our DFT code, which would usually change the energies only slightly. A capture's relaxation and emission peak are more sensitive to that."}, "notes": ["Where Nb has a partly filled d or f shell, its levels are less sure, since r²SCAN misplaces such a shell.", "The remaining notes are on the crystal's structure and ground state.", "The gap in r²SCAN is typically 20 to 30% too narrow, by our tests."], "caution": "Some of these results are doubtful; see the notes after them.", "structure": {"cell": {"a": 5.946, "c": 8.412}, "sites": [["Ba", "4b", 0, 0.5, 0.25], ["Zr", "4c", 0, 0, 0], ["O", "4a", 0, 0, 0.25], ["O", "8h", 0.2429, 0.7429, 0]], "relaxed_in": "r²SCAN", "starting_structure": "a calculated one from the Materials Project"}, "values": {"host_band_gap_eV": 4.7, "stable_charges": [1, 0], "further_charges_may_be_stable": true, "transition_levels": [{"charges": "+1/0", "above_valence_band_eV": 3.84, "below_conduction_band_eV": 0.86, "kind": "electron localised at the defect"}], "formation_energy_with_fermi_level_at_valence_band_top_eV": {"+1": -3.75, "0": 0.09, "-1": 4.87, "-2": 9.51}, "formation_energy_with_fermi_level_in_mid_gap_eV": -1.4, "growth_for_these_energies": {"favours_the_defect": "most", "chemical_potentials_from_elements_at_0_K_eV": {"Nb": 0.0, "Zr": -2.4}, "in_equilibrium_with": ["solid BaNbO₃ from the Materials Project"]}, "unpaired_electrons": {"+1": 0, "0": 1}, "capture_of_a_carrier": {"charge_before": 0, "captures": "hole", "zero_phonon_line_eV": 3.84, "relaxation_energy_eV": 0.92, "mean_phonon_energy_meV": 83, "huang_rhys_factor": 11.1, "classical_barrier_to_nonradiative_capture_eV": 2.33, "emission_peak_if_radiative_eV": 2.92, "emission_width_at_300_K_eV": 0.68}}, "ground_state": {"method": "r²SCAN", "program": "our DFT code", "energy_above_hull_meV_per_atom": 0, "magnetic_order": "none"}, "notes_on_the_results": {"notes": ["Charges from +1 to −3 were calculated, in a supercell of 60 atoms whose images lie 10.3 Å apart. There, at one mean-value k-point, away from Γ, VASP relaxed 16 defect structures with PBEsol, and then, with r²SCAN, the best at each charge that the defect held. A relaxation stops, often at its first step in the second functional, once it is predicted to gain under 4 meV more in the first or 8 meV in the second, and that gain is counted. One that runs out of steps may have up to 50 meV left. The size correction (after Kumagai and Oba) uses a static permittivity of 53.", "Aligned by the mean electrostatic potential, HSE06's valence-band top lies 0.72 eV below r²SCAN's, and its conduction-band bottom 0.28 eV above r²SCAN's, whose gap is 3.69 eV with the supercell's settings. Unless it is said below, a deep level stays put while those edges move, so its depth changes by that edge's shift.", "The formation energies and levels are from single points in our DFT code with r²SCAN, at the same k-point, on the structures that VASP relaxed: the perfect cell's and the defect's at charges of +1, 0, −1, −2 and −3, and also as the trapped electron distorts it. The elements' energies are our DFT code's too, as the chemical potentials are. The structures, the spins, the orbitals that decide which states count and the relaxation that follows a capture are VASP's. So are r²SCAN's own gap and band edges above, and the energy by which the perfect crystal traps a carrier, which therefore compares only roughly with the energies here.", "At the level (+1/0) the electron is localised on a single Nb (one with 6 O neighbours). Its energy is taken from the orbital that it fills, in the distorted cell with that orbital empty, since r²SCAN would spread it out, and moves with the conduction-band bottom from r²SCAN to HSE06. It isn't known whether the defect can turn negative, since no starting structure put a second electron into the first one's distortion.", "At a charge of +1, it has 6 O at 2.03 Å, where Zr had 6 O at 2.10 Å. At a charge of 0 the defect has the localised electron. 75% of its orbital is on one Nb. The Nb's 6 bonds to O, of 2.03 Å, lengthen by between 0.00 and 0.08 Å.", "At a charge of 0 the defect can capture a hole from the valence-band top, which frees 3.84 eV. The atoms then move, by 1.2 amu^½ Å in mass-weighted distance, and give 0.92 eV to phonons, so the emission peaks at 2.92 eV. Of that relaxation, 0.42 eV is the correction for the cell's size, mostly for the ions' polarisation beyond it. The motion and its forces are only those within the cell. By the forces that set off that motion, the phonons' mean energy is 83 meV, and so the Huang–Rhys factor is 11. That makes the band 0.65 eV wide at half its height in the cold, and 0.68 eV at 300 K. The two states' parabolas cross 2.3 eV up, which is the classical barrier to capture without light. Any error in HSE06's gap passes into these energies. Stiff modes rule the phonons' mean energy, so the Huang–Rhys factor is a lower bound. The hole is taken from its band's edge, though by this method it first traps itself in this crystal, by 0.36 eV, which would lower the zero-phonon line by as much. In our tests in GaN, this method's emission peaks were 0.15 to 0.9 eV too low.", "O₂ is taken as no richer than at 1000 K and 1 bar, and all else is at 0 K. With the Fermi level less than 3.75 eV above the valence-band top its energy is below zero, so it would form until it had pushed the Fermi level back.", "Only the nearest neighbours are listed, so longer bonds may be left out. HSE06 often makes so wide a gap too narrow, by a few tenths of an eV or, in the widest, by over 2 eV, so levels may lie further from one edge or both than is given, and one just inside the true gap may be missed. The edges' error also passes into the formation energies of charged states, and of those with a shallow or localised carrier."]}, "run_times": {"this_property": ["Our DFT code, r²SCAN single point, 9 runs: from 7 s (10 atoms, 75 k-points) to 89 s (60 atoms, 1 k-point, spin-polarised, charged cell) on 4 vCPUs, summing to 6.0 min.", "Our DFT code, HSE06 single point (10 atoms, 75 k-points): 12 s on 16 vCPUs (AMD EPYC).", "Our DFT code, r²SCAN single point with band energies, 2 runs (10 atoms, 5×5×5 k-mesh): 5 s (bands at 4 k-points) and 11 s (bands at 16 k-points) on 4 vCPUs.", "Our DFT code, r²SCAN DFPT Γ-point phonons, permittivity and Born charges with their ground state (10 atoms, 75 k-points, further k-points of its own for the field's response): 11 s on 16 vCPUs (AMD EPYC).", "pydefect, finite-size charge corrections, 24 runs: 2 to 5 s each on 4 vCPUs, summing to 60 s.", "Its runs, timed or not, include those on the perfect crystal, and any on an element, but not those behind its hull of competing phases."]}}